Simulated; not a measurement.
{"formula": "BaIn6Sn", "space_group": "P4/mmm", "property": "Bader charges", "method": {"name": "r²SCAN, with Bader's analysis of the density", "program": "our DFT code", "known_error": "In our tests on over 100 crystals, our DFT code's and VASP's mean charges of an element differed by 0.01 e in the median, and by about 0.3 e at most, in perchlorates, where our DFT code's match a calculation with all the electrons."}, "notes": ["Sites are numbered by element in the order of the structure's list, and are given only where an element's atoms differ by 0.05 e or more.", "A Bader charge is not an oxidation state: in a salt it's usually smaller, and in an alloy it also counts how the atoms share the space.", "Our own script averages the atoms' charges, and gives any maximum of the density on a bond between two like atoms of a non-metal or metalloid to those atoms.", "Electrons between the atoms, as in an electride, count as an atom's unless the density has a maximum there.", "The values leave out spin–orbit coupling.", "The remaining notes are on the crystal's structure and ground state.", "r²SCAN puts grey tin, the reference for Sn, about 0.1 eV per atom too far below white tin, the metal (against the real difference in Mehl et al., arXiv:2010.07168). So a metal's formation energy can be about 0.1 eV too high for each Sn atom, as our fit to measured intermetallics also finds, with a wide scatter. That changes its energy above the hull only where elemental Sn is a competing phase."], "structure": {"cell": {"a": 5.363, "c": 8.423}, "sites": [["Ba", "1a", 0, 0, 0], ["In", "2h", 0.5, 0.5, 0.1684], ["In", "4i", 0, 0.5, 0.3206], ["Sn", "1b", 0, 0, 0.5]], "relaxed_in": "r²SCAN", "starting_structure": "a calculated one from the Alexandria database"}, "values": {"mean_charges_e": {"Ba": 1.3, "In": -0.15, "Sn": -0.4}, "charges_of_unlike_sites_e": {"In1": -0.29, "In2": -0.08}, "mean_basin_volumes_Å3": {"Ba": 31.1, "In": 30.2, "Sn": 29.7}}, "ground_state": {"method": "r²SCAN", "program": "our DFT code", "energy_above_hull_meV_per_atom": 28, "magnetic_order": "none"}, "run_times": {"this_property": ["Our DFT code, r²SCAN single point with Bader charges (8 atoms, 384 k-points): 20 s on 4 vCPUs (AMD EPYC)."]}}